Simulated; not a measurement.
{"formula": "Co3Ni12Ir", "space_group": "P4/mmm", "property": "electric field gradients and quadrupole couplings", "method": {"name": "r²SCAN", "program": "our DFT code", "known_error": "These runs use our DFT code's usual PAW data, as the ground state did."}, "notes": ["The gradients are for atoms at rest. Vzz is the tensor's principal value of largest size. A coupling is the size of eQVzz/h, for the isotope's tabulated quadrupole moment Q (Stone, IAEA, INDC(NDS)-0833, 2021). A site's number counts its element's sites in the structure's order.", "Spin–orbit coupling is left out, which can move the gradients at and beside Ir. In our tests it moved some heavy elements' by next to nothing, and Bi's in Bi₂Se₃ by over half.", "The gradients are those of the magnetic state, whose order, uneven filling of the orbitals or slight distortion can give a site a gradient or an asymmetry that the structure's symmetry forbids. Where it makes a site's atoms differ, the largest is given. An NQR line leaves out the hyperfine field of that order, which would split it.", "The remaining notes are on the crystal's structure and ground state.", "r²SCAN puts the magnetic metals Cr, Fe and Co too low in energy beside many of their compounds, so one that has been made can seem unstable, most of all where that element is among its competing phases.", "The magnetic orders were compared without spin–orbit coupling, which is strong on Ir, and can change which is lowest.", "r²SCAN can give a metal moments that are too large, or that the real one lacks, and can choose the wrong order."], "values": {"sites": {"Co1": {"Vzz_1e21_V_per_m2": 4.87, "asymmetry": 0.0, "isotope": "59Co", "quadrupole_coupling_size_MHz": 49.4, "highest_NQR_line_MHz": 10.6}, "Co2": {"Vzz_1e21_V_per_m2": 5.56, "asymmetry": 0.0, "isotope": "59Co", "quadrupole_coupling_size_MHz": 56.5, "highest_NQR_line_MHz": 12.1}, "Ni1": {"Vzz_1e21_V_per_m2": 1.5, "asymmetry": 0.0, "isotope": "61Ni", "quadrupole_coupling_size_MHz": 5.86, "highest_NQR_line_MHz": 2.93}, "Ni2": {"Vzz_1e21_V_per_m2": 0.99, "asymmetry": 0.0, "isotope": "61Ni", "quadrupole_coupling_size_MHz": 3.9, "highest_NQR_line_MHz": 1.95}, "Ni3": {"Vzz_1e21_V_per_m2": 2.48, "asymmetry": 0.0, "isotope": "61Ni", "quadrupole_coupling_size_MHz": 9.72, "highest_NQR_line_MHz": 4.86}, "Ni4": {"Vzz_1e21_V_per_m2": -1.45, "asymmetry": 0.74, "isotope": "61Ni", "quadrupole_coupling_size_MHz": 5.7, "highest_NQR_line_MHz": 3.1}, "Ni5": {"Vzz_1e21_V_per_m2": 1.64, "asymmetry": 0.28, "isotope": "61Ni", "quadrupole_coupling_size_MHz": 6.44, "highest_NQR_line_MHz": 3.26}, "Ir": {"Vzz_1e21_V_per_m2": -3.59, "asymmetry": 0.0, "Vzz_axis": "along c", "isotope": "191Ir", "quadrupole_coupling_size_MHz": 70.7, "highest_NQR_line_MHz": 35.4}}}, "structure": {"cell": {"a": 3.559, "c": 13.758}, "sites": [["Co", "1a", 0, 0, 0], ["Co", "2g", 0, 0, 0.2446], ["Ni", "1c", 0.5, 0.5, 0], ["Ni", "1d", 0.5, 0.5, 0.5], ["Ni", "2h", 0.5, 0.5, 0.2456], ["Ni", "4i", 0, 0.5, 0.1226], ["Ni", "4i", 0, 0.5, 0.3677], ["Ir", "1b", 0, 0, 0.5]], "relaxed_in": "r²SCAN", "starting_structure": "a calculated one from the Alexandria database"}, "ground_state": {"method": "r²SCAN", "program": "our DFT code", "energy_above_hull_meV_per_atom": 31, "magnetic_order": "ferromagnetic"}, "notes_on_the_results": {"notes": ["By Löwdin's projections in our DFT code, Ir's d orbitals hold 8.15 electrons, and dxy + dx²−y² − (dxz + dyz)/2 − dz² is −0.03, with z along the axis of Vzz. These counts move charge from anions to cations, so they compare only between sites with like neighbours, and to about 0.03 electron. A positive imbalance makes Vzz more positive, but uneven p orbitals, which aren't counted, often outweigh it.", "The gradient at Ir is less sure than the known error says.", "The gradient at Ni1, Ni2, Ni3, Ni4 and Ni5 is less sure than the known error says. In our repeats of gradients over 0.3 × 10²¹ V/m² that passed our other checks, our DFT code's and VASP's sizes differed by over a quarter at 17 of 48 sites of Ni, against 4% of the sites of most other elements.", "At Co1, Co2, Ni1, Ni2, Ni3, Ni4 and Ni5, a coarser mesh of k-points may change the gradient by up to a quarter, or by 0.04 × 10²¹ V/m² where it is small."]}, "run_times": {"this_property": ["Our DFT code, r²SCAN single point with electric field gradients (16 atoms, 1,014 k-points, spin-polarised): 2.8 min on 16 vCPUs (Intel Xeon).", "Our DFT code, r²SCAN single point with electric field gradients on a coarser k-mesh as a check (16 atoms, 512 k-points, spin-polarised): 4.2 min on 4 vCPUs (Intel Xeon).", "Our DFT code, r²SCAN single point (16 atoms, 1,352 k-points, spin-polarised): 3.3 min on 16 vCPUs (Intel Xeon).", "Together these used 1.9 vCPU-hours."]}}